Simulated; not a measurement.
{"formula": "Cu2AsTeSe2", "space_group": "Cmc2_1", "property": "orbital make-up of the electronic states", "method": {"name": "r²SCAN, with Löwdin's projections of the states", "program": "our DFT code", "known_error": "In our tests on 61 crystals, our DFT code and VASP agreed within 0.05 eV on a centre and 1 point on a share nine times in ten, but another choice of orbitals often changes a share by 10 to 60% of itself, and typically moves a centre by 0.1 eV, or by 0.3 for an early metal's d and 0.7 for a metal's p."}, "notes": ["Our DFT code projects the states on free atoms' orbitals, made orthogonal by Löwdin's method, and our own script averages over energy, so counts and shares are approximate.", "A shell's centre is the mean energy of the middle 80% of its filled states, over all its element's atoms, and its marks are the means around their 10% and 90% points. Its count includes its share of the bonds, so a formally empty shell has one too.", "Energies are from the Fermi level, and states are counted down to −12 eV, or −17 for As 4s, As 4p, Te 5s, Te 5p and Se 4p. A shell may have gaps between its marks, so its centre is a mean and needn't be a level. Weight in a distant band can pull a mark far out, and the centre too.", "Densities of states are of both spins, and are converged to about 5%, except beside narrow peaks and in dips. Those at the Fermi level are averaged over about 0.1 eV, so beside a steep edge they take in its tail.", "The rest of the states lies in shells that aren't named, such as most elements' outer s, or in no orbital, as between the atoms. Most metals' empty p shells aren't projected on, so their neighbours' counts and shares take in part of that weight.", "These states are calculated without spin–orbit coupling, which would split Se 4p and Te 5p."], "structure": {"cell": {"a": 11.72, "b": 7.627, "c": 6.463}, "sites": [["Cu", "8b", 0.1826, 0.1489, 0], ["As", "4a", 0, 0.2979, 0.4562], ["Te", "4a", 0, 0.2861, 0.8599], ["Se", "8b", 0.1797, 0.1454, 0.3679]], "relaxed_in": "r²SCAN", "starting_structure": "a calculated one from the Alexandria database"}, "values": {"filled_shells": {"Cu 3d": {"electrons_per_atom": 9.7, "centre_eV": -2.34, "lower_mark_eV": -3.8, "upper_mark_eV": -1.1}, "As 4s": {"electrons_per_atom": 1.8, "centre_eV": -10.94, "lower_mark_eV": -14.6, "upper_mark_eV": -4.0}, "As 4p": {"electrons_per_atom": 3.0, "centre_eV": null, "lower_mark_eV": null, "upper_mark_eV": -1.3}, "Te 5s": {"electrons_per_atom": 1.8, "centre_eV": -11.3, "lower_mark_eV": -12.4, "upper_mark_eV": -6.9}, "Te 5p": {"electrons_per_atom": 4.3, "centre_eV": -2.8, "lower_mark_eV": -5.6, "upper_mark_eV": -0.4}, "Se 4p": {"electrons_per_atom": 4.6, "centre_eV": -3.61, "lower_mark_eV": -5.7, "upper_mark_eV": -0.6}}, "states_at_the_fermi_level_per_eV_per_atom": 0.55, "mean_states_per_eV_per_atom_in_ranges_from_the_fermi_level": {"−1.5 to 0 eV": 0.79, "−0.3 to 0 eV": 0.69, "0 to 0.3 eV": 0.39, "0 to 1.5 eV": 0.13}, "shares_at_the_fermi_level_percent": {"Se 4p": 37, "Cu 3d": 28, "Te 5p": 24, "As 4s": 4, "As 4p": 4, "the rest": 4}, "states_at_the_fermi_level_per_eV_per_atom_of_its_element": {"Cu 3d": 0.46, "As 4s": 0.12, "As 4p": 0.12, "Te 5s": 0.006, "Te 5p": 0.78, "Se 4p": 0.6}}, "ground_state": {"method": "r²SCAN", "program": "our DFT code", "energy_above_hull_meV_per_atom": 63, "magnetic_order": "none"}, "notes_on_the_results": {"notes": ["Part of As 4p lies far down, among the s bands, which pull its lower mark down to −9.7 eV, and can pull its centre too, which comes out at −4.06 eV, so neither is given as a value.", "Within 1.5 eV of the Fermi level the density of states, per eV and atom and averaged over about 0.1 eV, is highest (1.17) at the lower end of that range. Unaveraged, it is under 0.002, as in a gap or a very light band, from about +0.63 to +1.23 eV."]}, "run_times": {"this_property": ["Our DFT code, r²SCAN single point with density of states (12 atoms, 6×6×6 k-mesh, 1,210-point k-mesh for the density of states): 3.4 min on 16 vCPUs (Intel Xeon)."]}}